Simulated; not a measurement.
{"formula": "Sc4P3", "space_group": "R-3m", "property": "Bader charges", "method": {"name": "r²SCAN, with Bader's analysis of the density", "program": "our DFT code", "known_error": "In our tests on over 100 crystals, our DFT code's and VASP's mean charges of an element differed by 0.01 e in the median, and by about 0.3 e at most, in perchlorates, where our DFT code's match a calculation with all the electrons."}, "notes": ["Sites are numbered by element in the order of the structure's list, and are given only where an element's atoms differ by 0.05 e or more.", "A Bader charge is not an oxidation state: in a salt it's usually smaller, and in an alloy it also counts how the atoms share the space.", "Our own script averages the atoms' charges, and gives any maximum of the density on a bond between two like atoms of a non-metal or metalloid to those atoms.", "Electrons between the atoms, as in an electride, count as an atom's unless the density has a maximum there.", "The remaining notes are on the crystal's structure and ground state.", "Another structure of this formula, one from OQMD in space group I-43d, lies 29 meV per atom below the crystal."], "structure": {"cell": {"a": 3.752, "c": 34.983}, "sites": [["Sc", "6c", 0, 0, 0.1267], ["Sc", "6c", 0, 0, 0.3756], ["P", "3a", 0, 0, 0], ["P", "6c", 0, 0, 0.2455]], "relaxed_in": "r²SCAN", "starting_structure": "a calculated one from the Alexandria database"}, "values": {"mean_charges_e": {"Sc": 1.41, "P": -1.87}, "charges_of_unlike_sites_e": {"Sc1": 1.14, "Sc2": 1.67, "P1": -1.78, "P2": -1.92}, "mean_basin_volumes_Å3": {"Sc": 14.6, "P": 27.9}}, "ground_state": {"method": "r²SCAN", "program": "our DFT code", "energy_above_hull_meV_per_atom": 72, "magnetic_order": "none"}, "run_times": {"this_property": ["Our DFT code, r²SCAN single point with Bader charges (7 atoms, 784 k-points): 13 s on 4 vCPUs (AMD EPYC)."]}}